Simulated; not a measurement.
{"formula": "La8O3N4", "space_group": "C2/m", "property": "plasma frequency and Fermi velocity", "method": {"name": "r²SCAN", "program": "The DFT code and BoltzTraP2 26.3.1", "known_error": "In our tests on 28 metals, its plasma frequencies missed the measured ones by 13% in the median and were mostly too high, most of all in the magnets Fe and FeSn, at 1.7 and 2.6 times the measured."}, "notes": ["BoltzTraP2 interpolated the bands from 4578 irreducible k-points. The sums over the Fermi surface are at 300 K, without spin–orbit coupling. The plasma frequency is Drude's, unscreened. All electrons are taken to have one mean free path λ, which isn't calculated. Correlations that make electrons heavier are left out.", "These are the figures of the magnetic order that is given, and can change much with that order."], "caution": "The crystal's structure or ground state is in some doubt; see the notes after the results.", "values": {"plasma_frequency_eV": 3.1, "rms_fermi_velocity_1e5_m_per_s": 4.29, "resistivity_times_mean_free_path_1e-16_ohm_m2": 24.2, "lowest_plasma_frequency_eV": 2.95, "highest_plasma_frequency_eV": 3.27, "resistivity_times_mean_free_path_along_best_axis_1e-16_ohm_m2": 22.2, "resistivity_times_mean_free_path_along_worst_axis_1e-16_ohm_m2": 25.8, "spin_polarisation_of_current_percent": -23}, "structure": {"cell": {"a": 10.422, "b": 10.47, "c": 7.384, "beta": 134.68}, "sites": [["La", "4g", 0, 0.2517, 0], ["La", "4h", 0, 0.2573, 0.5], ["La", "4i", 0.2562, 0, 0.5029], ["La", "4i", 0.2625, 0, 0.02], ["O", "2a", 0, 0, 0], ["O", "4e", 0.25, 0.25, 0], ["N", "2b", 0, 0.5, 0], ["N", "2d", 0, 0.5, 0.5], ["N", "4f", 0.25, 0.25, 0.5]], "relaxed_in": "r²SCAN", "starting_structure": "a calculated one from the Alexandria database"}, "ground_state": {"method": "r²SCAN", "program": "dft", "energy_above_hull_meV_per_atom": 48, "magnetic_order": "ferromagnetic", "kind_of_order_is_decided_in_this_method": false}, "notes_on_the_results": {"notes": ["The plasma frequency is 3.27 eV at 20° from c, 3.07 along b and 2.95 at 20° from the normal to the bc plane, with a root mean square of 3.10.", "The resistivity times λ is 22.2 × 10⁻¹⁶ Ω m² at 11° from c, 24.7 along b and 25.8 at 11° from the normal to the bc plane, with a harmonic mean of 24.2.", "The mean plasma frequency is 1.92 eV for the majority spin and 2.44 eV for the minority spin, which add in squares. In these sums the two spins have 0.14 and 0.24 states per eV and atom, with root-mean-square velocities of 4.32 and 4.28 × 10⁵ m/s. With one relaxation time, the current's spin polarisation is 23%, in favour of the minority spin.", "The remaining notes are on the crystal's structure and ground state.", "The magnetic order is undecided, since a rougher run with opposed spins, which are slight within the atomic spheres, ended near or below parallel spins and wasn't followed up. DFT often gives a metal weak moments that the real one lacks, so this one's may not be real."]}, "run_times": {"this_property": ["r²SCAN single point with band energies, 17 runs (15 atoms, 300 k-points, spin-polarised): from 55 s (bands at 91 k-points) to 1.9 min (bands at 654 k-points) on 16 vCPUs (AMD EPYC), summing to 26 min.", "BoltzTraP2, band interpolation and Boltzmann transport, 4 runs (15 atoms): from 12 s (12 bands, 91 irreducible k-points) to 28 s (12 bands, 1,550 irreducible k-points) on 4 vCPUs (AMD EPYC), summing to 67 s.", "BoltzTraP2, band interpolation and Boltzmann transport (15 atoms, 12 bands, 4,578 irreducible k-points): 55 s on 32 vCPUs (AMD EPYC).", "Together these used 7.5 vCPU-hours."]}}